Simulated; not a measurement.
{"formula": "Li3P", "space_group": "P6_3/mmc", "property": "surface energy and band edges", "of": {"face": "(1 0 -1 1)", "termination": "Li, with 2 Li at 0.55 Å beneath it as cut"}, "method": {"name": "r²SCAN on a slab, with HSE06 for the band edges that are marked so", "program": "dft", "known_error": "In our tests on ten faces, ionisation energies were on average 0.4 eV off in HSE06 and 0.8 in r²SCAN, and up to 1.1 and 1.7 too low (MgO), and seven faces' affinities 0.3 and 0.4 eV off on average, and up to 0.9 and 1.2; the surface energy is untested."}, "notes": ["The cut breaks 22.5 Li–P (2.44 to 2.74 Å) bonds per nm², besides 31.0 Li–Li (2.50 to 2.75 Å) contacts, for the two new faces together.", "The slab is bare and stoichiometric. A learned potential (PET-OMat) chose its cut and starting positions, from which r²SCAN relaxed it, with its middle held. A reconstruction may have been missed."], "caution": "The crystal's structure or ground state is in some doubt; see the notes after the results.", "values": {"surface_energy_J_per_m2": 0.72, "ionisation_energy_eV": 3.02, "electron_affinity_eV": 1.92, "ionisation_energy_hse06_eV": 3.22, "electron_affinity_hse06_eV": 1.92, "gap_at_face_eV": 1.1, "tensile_surface_stress_averaged_over_directions_N_per_m": 0.3, "outer_atoms_move_out_from_slab_middle_A": {"Li": -0.35}}, "structure": {"cell": {"a": 4.229, "c": 7.557}, "sites": [["Li", "2b", 0, 0, 0.25], ["Li", "4f", "1/3", "2/3", 0.5843], ["P", "2c", "1/3", "2/3", 0.25]], "relaxed_in": "r²SCAN", "starting_structure": "a measured one from the Crystallography Open Database", "slab": {"atoms": 48, "thickness_A": 19.8, "surface_cell": {"a": 4.23, "b": 8.66, "gamma": 75.9}}}, "ground_state": {"method": "r²SCAN", "program": "dft", "energy_above_hull_meV_per_atom": 0, "magnetic_order": "none"}, "notes_on_the_results": {"notes": ["The remaining notes are on the crystal's structure and ground state.", "Learned potentials relaxed some other structures of this formula and put them higher, and DFT didn't calculate them, so one may still be lower.", "At its size, the gap in r²SCAN is typically 20 to 40% too narrow, by our tests, and can be under half the real one."]}, "run_times": {"this_property": ["The learned potential PET-OMat, first guess at the structure, which DFT may not use (8 atoms): 17 s on 4 vCPUs (Intel Xeon).", "The learned potential PET-OMat, screening and relaxations of candidate slabs, 3 runs (at most 128 atoms): from 39 s (1 face) to 4.8 min (13 faces) on 16 vCPUs (AMD EPYC), summing to 6.4 min.", "r²SCAN relaxation in a fixed cell, 2 runs (16 k-points, cell with vacuum): 8 s (16 atoms, 3 steps) and 9 s (24 atoms, 2 steps) on 4 vCPUs (Intel Xeon).", "r²SCAN relaxation in a fixed cell, 4 runs (cell with vacuum): from 6 s (24 atoms, 12 k-points, 3 steps) to 26 s (48 atoms, 8 k-points, 4 steps) on 16 vCPUs, summing to 60 s.", "r²SCAN single point, 11 runs: from 5 s (8 atoms, 100 k-points) to 31 s (32 atoms, 15 k-points, cell with vacuum) on 4 vCPUs (Intel Xeon), summing to 2.2 min.", "r²SCAN single point (48 atoms, 15 k-points, cell with vacuum): 15 s on 16 vCPUs (Intel Xeon).", "r²SCAN single point with band energies, 3 runs (cell with vacuum): from 4 s (24 atoms, 25 k-points, bands at 16 k-points) to 61 s (48 atoms, 15 k-points, bands at 32 k-points) on 16 vCPUs, summing to 1.7 min.", "r²SCAN single point with band energies, 2 runs (8 atoms, bands at 1 k-point): 4 s (75 k-points) and 5 s (196 k-points) on 4 vCPUs (Intel Xeon).", "HSE06 single point with band energies (8 atoms, 196 k-points, bands at 2 k-points): 10 s on 16 vCPUs (AMD EPYC).", "HSE06 single point, 3 runs (cell with vacuum): from 7 s (16 atoms, 9 k-points) to 41 s (24 atoms, 6 k-points) on 16 vCPUs (Intel Xeon), summing to 71 s.", "Together these used 3.0 vCPU-hours.", "These runs were for 3 cuts of its faces together."]}}